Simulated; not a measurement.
{"formula": "ErAu3", "space_group": "Pmmn", "property": "Mössbauer parameters", "of": {"nucleus": "197Au"}, "method": {"name": "r²SCAN", "program": "our DFT code", "known_error": "Those of linear gold(I) were 11 to 38% too small, and those of square-planar gold(III) up to 1.9 mm/s off, most of all where the measured one is near zero."}, "notes": ["Spin–orbit coupling is left out, which can move the gradients at and beside Au. In our tests it moved some heavy elements' by next to nothing, and Bi's in Bi₂Se₃ by over half.", "The line was fitted to shifts from −1.47 to +2.45 mm/s, so one outside that range may be further off.", "The remaining notes are on the crystal's structure and ground state.", "Er is calculated as trivalent, with its 4f electrons held in the core, so their moment and levels are left out. Its PAW file is pslibrary's, regenerated with an added f projector that was set by agreement with VASP.", "The ground state's values with spin–orbit coupling are our DFT code's without it, plus the changes that VASP finds in r²SCAN, since our DFT code can't add it with our PAW files that hold 4f electrons in the core."], "caution": "The crystal's structure or ground state is in some doubt; see the notes after the results.", "values": {"sites": {"Au1": {"isomer_shift_mm_per_s": null, "quadrupole_splitting_mm_per_s": -1.35, "Vzz_1e21_V_per_m2": -12.1, "asymmetry": 0.52, "Vzz_axis": "along c"}, "Au2": {"isomer_shift_mm_per_s": null, "quadrupole_splitting_mm_per_s": 0.27, "Vzz_1e21_V_per_m2": 2.42, "asymmetry": 0.47, "Vzz_axis": "at 42° to its shortest bond (to Au)"}}}, "structure": {"origin_choice": 2, "cell": {"a": 4.98, "b": 6.097, "c": 5.09}, "sites": [["Er", "2a", 0.25, 0.25, 0.1557], ["Au", "2b", 0.25, 0.75, 0.1644], ["Au", "4e", 0.25, 0.506, 0.6614]], "relaxed_in": "r²SCAN", "starting_structure": "a calculated one from the Materials Project"}, "ground_state": {"method": "r²SCAN", "program": "our DFT code", "energy_above_hull_meV_per_atom": 0, "magnetic_order_without_4f_moments": "none"}, "notes_on_the_results": {"notes": ["The parameters are for atoms at rest. Velocities are for the γ ray of 77.3 keV. The splitting has the sign of eQVzz, for the ground level's tabulated quadrupole moment Q of +547 mb (Stone, IAEA, INDC(NDS)-0833, 2021). A site's number counts its element's sites in the structure's order.", "At Au1 the isomer shift comes out as +3.27 mm/s.", "At Au2 the isomer shift comes out as +3.55 mm/s.", "By Löwdin's projections in our DFT code, Au1's d orbitals hold 9.66 electrons, and dxy + dx²−y² − (dxz + dyz)/2 − dz² is −0.01, with z along the axis of Vzz; Au2's d orbitals hold 9.66 electrons, and dxy + dx²−y² − (dxz + dyz)/2 − dz² is −0.02, with z along the axis of Vzz. These counts move charge from anions to cations, so they compare only between sites with like neighbours, and to about 0.03 electron. A positive imbalance makes Vzz more positive, but uneven p orbitals, which aren't counted, often outweigh it.", "The isomer shift is against a source in Pt, from the density at the nucleus by a straight line that is fitted to the measured shifts of 12 sites. It misses those by nearly a fifth of their range, so the shift isn't given as a value. Any hyperfine field from the 4f moments of Er is left out.", "The remaining notes are on the crystal's structure and ground state.", "Learned potentials relaxed some other structures of this formula and put them higher, and DFT didn't calculate them, so one may still be lower."]}, "run_times": {"this_property": ["Our DFT code, r²SCAN single point with electric field gradients (8 atoms, 2,592 k-points): 3.0 min on 4 vCPUs (Intel Xeon).", "Our DFT code, r²SCAN single point with electric field gradients on a coarser k-mesh as a check (8 atoms, 1,260 k-points): 1.8 min on 4 vCPUs (Intel Xeon).", "Our DFT code, r²SCAN single point (8 atoms, 588 k-points): 32 s on 4 vCPUs (AMD EPYC).", "Together these used 21 vCPU-minutes."]}}